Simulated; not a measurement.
{"formula": "YV2Fe5Co5", "space_group": "Imm2", "property": "magnetic ground state among collinear orders", "method": {"name": "r²SCAN", "program": "dft", "known_error": "On metals of V to Ni other than oxides and halides in our tests, it told rightly whether a magnet has a net moment or is an antiferromagnet in 82 of 96, made strong magnets' net moments 14% too large on average, and gave moments to 13 of 22 that have no magnetic order. Its competing phases and elements may have used any of our builds. Put on one zero, their energies agreed within 0.13 meV per atom in nine of ten, but about one magnetic run in fifty ended in another state."}, "notes": ["The moments are spins alone, and a site's is that within a sphere whose radius is about 0.4 of its atom's shortest bond.", "A label such as V1 counts that element's sites, in the structure's order.", "Moments that are too large can reverse the polarisation's sign, as they do in iron.", "r²SCAN puts the magnetic metals Cr, Fe and Co too low in energy beside many of their compounds, so one that has been made can seem unstable, most of all where that element is among its competing phases.", "In our tests r²SCAN made most magnetic metals' net moments too large, a few by over half. A weak moment can be several times too large, and even a large one may not be real."], "caution": "Some of these results are doubtful; see the notes after them.", "structure": {"cell": {"a": 4.695, "b": 8.495, "c": 8.431}, "sites": [["Y", "2a", 0, 0, 0], ["V", "2a", 0, 0, 0.3594], ["V", "2a", 0, 0, 0.6405], ["Fe", "2b", 0, 0.5, 0.2765], ["Fe", "8e", 0.2487, 0.2537, 0.746], ["Co", "2b", 0, 0.5, 0.7203], ["Co", "4d", 0, 0.2714, 0.4932], ["Co", "4d", 0, 0.363, 1.0003]], "relaxed_in": "r²SCAN", "starting_structure": "a calculated one from the Materials Project"}, "values": {"magnetic_order": "ferrimagnetic", "kind_of_order_is_decided_in_this_method": true, "net_moment_μB_per_formula_unit": 17.04, "magnetisation_T": 1.18, "site_moments_μB": {"Y": -0.26, "V1": -1.2, "V2": -1.45, "Fe1": 2.8, "Fe2": 2.61, "Co1": 1.64, "Co2": 1.73, "Co3": 1.99}, "spin_polarisation_at_fermi_level_percent": -34, "list_of_orders": [{"order": "the ground state's order (spins opposed in none of the Co3–Co3 pairs at 2.33 Å, none of the V1–V2 pairs at 2.37 Å, none of the Fe1–Fe2 pairs at 2.47 Å, all of the Co2–V1 pairs at 2.57 Å and none of the Co3–Fe2 pairs at 2.58 Å)", "energy_meV_per_magnetic_atom": 0}, {"order": "spins opposed in none of the Co3–Co3 pairs at 2.33 Å, none of the V1–V2 pairs at 2.37 Å, all of the Fe1–Fe2 pairs at 2.47 Å, all of the Co2–V1 pairs at 2.57 Å and none of the Co3–Fe2 pairs at 2.58 Å (0.6 to 1.2 μB on V)", "energy_meV_per_magnetic_atom": 91}, {"order": "spins opposed in none of the Co3–Co3 pairs at 2.33 Å, none of the V1–V2 pairs at 2.37 Å, all of the Fe1–Fe2 pairs at 2.47 Å, all of the Co2–V1 pairs at 2.57 Å and none of the Co3–Fe2 pairs at 2.58 Å (0.5 to 1.2 μB on V)", "energy_meV_per_magnetic_atom": 91}, {"order": "spins opposed in all of the Co3–Co3 pairs at 2.33 Å, all of the V1–V2 pairs at 2.37 Å, half of the Fe1–Fe2 pairs at 2.47 Å, half of the Co2–V1 pairs at 2.57 Å and all of the Co3–Fe2 pairs at 2.58 Å (0.2 to 1.0 μB on V)", "energy_meV_per_magnetic_atom": 194}]}, "ground_state": {"method": "r²SCAN", "program": "dft", "energy_above_hull_meV_per_atom": 150}, "notes_on_the_results": {"notes": ["By their coarse meshes of k-points, the list's energies can be several meV off.", "The polarisation is averaged over about 0.1 eV, and is negative since it favours the minority spin.", "Spins are parallel out to 2.47 Å, and opposed in all of the Co2–V1 pairs at 2.57 Å and in none of the Co3–Fe2 pairs at 2.58 Å.", "This is the lowest state found from 61 collinear starts. The list's distances and energies, per V or Fe or Co atom, are from rougher runs with fewer k-points, on the structure relaxed from parallel spins. Some spins of a parallel start turned over by themselves, so there is no relaxed parallel state to compare with. The list leaves out further states, from +111 up."]}}